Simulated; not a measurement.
{"formula": "Pt3IrO8", "space_group": "P6_3mc", "property": "magnetic ground state among collinear orders", "method": {"name": "r²SCAN", "program": "The DFT code, and the DFT code for spin–orbit coupling, in r²SCAN's locally collinear form", "known_error": "On insulators without a U in our tests, it told rightly whether a magnet has a net moment or is an antiferromagnet in 124 of 135, missed measured ordered moments by 0.4 μB on average, and gave an order to 9 of 22 that really have none. Its competing phases and elements may have used any of our builds. Put on one zero, their energies agreed within 0.13 meV per atom in nine of ten, but about one magnetic run in fifty ended in another state."}, "notes": ["The moments are spins alone, and a site's is that within a sphere whose radius is about 0.4 of its atom's shortest bond. That holds only a third to three quarters of a 4d or 5d ion's spin.", "A label such as O3 counts that element's sites, in the structure's order.", "The values with spin–orbit coupling rest on a further run, with no atom moved and the spins started along c. All the others leave it out.", "The magnetic orders were compared without spin–orbit coupling, which is strong on Ir, and can change which is lowest."], "caution": "Some of these results are doubtful; see the notes after them.", "values": {"magnetic_order": "antiferromagnetic", "kind_of_order_is_decided_in_this_method": true, "net_moment_μB_per_formula_unit": 0.0, "site_moments_μB": {"Ir": [0.34, -0.34], "O3": [0.07, -0.07]}, "with_spin_orbit": {"sizes_of_spin_moments_μB": {"Ir": 0.25}}, "without_it_on_the_same_k_points": {"sizes_of_spin_moments_μB": {"Ir": 0.35}}, "list_of_orders": [{"order": "the ground state's order (spins opposed in all of the Ir–Ir pairs at 5.67 Å and none at 6.11 Å)", "energy_meV_per_magnetic_atom": -11.2}, {"order": "spins opposed in half of the Ir–Ir pairs at 5.67 Å and none at 6.11 Å", "energy_meV_per_magnetic_atom": -6.1}, {"order": "spins opposed in 2/3 of the Ir–Ir pairs at 5.67 Å and 2/3 at 6.11 Å", "energy_meV_per_magnetic_atom": -3.9}, {"order": "spins opposed in half of the Ir–Ir pairs at 5.67 Å and 2/3 at 6.11 Å", "energy_meV_per_magnetic_atom": -1.6}, {"order": "parallel spins", "energy_meV_per_magnetic_atom": 0}]}, "structure": {"cell": {"a": 6.108, "c": 8.89}, "sites": [["Pt", "6c", 0.1674, 0.8326, 0], ["Ir", "2b", "1/3", "2/3", 0.2846], ["O", "2a", 0, 0, 0.1088], ["O", "2b", "1/3", "2/3", 0.8908], ["O", "6c", 0.163, 0.837, 0.3846], ["O", "6c", 0.477, 0.523, 0.1317]], "relaxed_in": "r²SCAN", "starting_structure": "a calculated one from the Alexandria database"}, "ground_state": {"method": "r²SCAN", "program": "The DFT code, and the DFT code for spin–orbit coupling, in r²SCAN's locally collinear form", "energy_above_hull_meV_per_atom": 120}, "notes_on_the_results": {"notes": ["By their coarse meshes of k-points, the list's energies can be several meV off.", "Spins are opposed in all of the Ir–Ir pairs at 5.67 Å and in none at 6.11 Å. The spins form alternating (001) layers, 4.4 Å apart.", "This is the lowest state found from seven collinear starts. The list's distances and energies, per Ir, are from rougher runs with fewer k-points, on the structure relaxed from parallel spins. With the two compared states relaxed and with the full k-points, this state lies 11.8 meV per Ir below parallel spins. The list leaves out further states, from −0.1 up.", "Without a U, the gap in r²SCAN of a compound with moments on an open d shell can be several times too narrow.", "The two runs' gaps are 0.31 eV with the coupling and 0.40 eV without it. The gap with the coupling is given as it stands, so its difference from the ground state's own gap includes the change of PAW data.", "With spin–orbit coupling, Ir's spin density can point many ways within each atom, and r²SCAN has no unique form for that. The run with it takes the locally collinear form, which follows the spin's direction at each point. The gap and Ir's spin can depend strongly on that choice, and on the code. The projected form, which is the DFT code's default and takes only the spin along one axis, tends to give narrower gaps, and the multicollinear form wider ones. None is known to be the most accurate.", "The integral of the spin density's size, whatever its direction, is 0.96 μB per formula unit with the coupling and 0.96 without it."]}}